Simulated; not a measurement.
{"formula": "NiMn5O12", "space_group": "C2/m", "property": "refractive index and optical absorption", "method": {"name": "r²SCAN+U+rVV10 by independent particles, moved to HSE06's gap, without excitons, local fields, phonons or spin–orbit coupling", "program": "dft", "known_error": "In our test on pyrite, in which so large a shift was set by d levels, this method put the edge of absorption over 1 eV too high."}, "notes": ["In a magnet one shift for all transitions is crude, and those within an ion's own shell, which colour many such crystals, are missing. Local fields would lower the index and the absorption most for light polarised perpendicular to its layers. In our tests on four layered semiconductors, that index less the one within the layers was 0.2 to 0.6 too high, so a large birefringence may be half the real one, and a small one many times too small or of the wrong sign.", "The onsets share the error of HSE06's gap. In our tests on 44 magnetic insulators of 3d metals, HSE06 missed the measured gap, mostly an edge of absorption, by 0.7 eV on average, and was usually too wide.", "Coordinates of k are in the reciprocal axes of the conventional cell.", "The remaining notes are on the crystal's structure and ground state.", "In our tests on oxides, the gap in r²SCAN with a U missed measured ones by 0.5 eV on average, and was about as often too wide as too narrow.", "r²SCAN+U+rVV10 can choose the wrong magnetic order, or give one to a crystal that really has none."], "caution": "Some of these results are doubtful; see the notes after them.", "structure": {"cell": {"a": 4.934, "b": 8.546, "c": 8.959, "beta": 100.58}, "sites": [["Ni", "2a", 0, 0, 0], ["Mn", "2d", 0, 0.5, 0.5], ["Mn", "4g", 0, 0.3333, 0], ["Mn", "4h", 0, 0.1666, 0.5], ["O", "4i", 0.1307, 0, 0.3921], ["O", "4i", 0.2929, 0, 0.8932], ["O", "8j", 0.1999, 0.1643, 0.1068], ["O", "8j", 0.1306, 0.3333, 0.3918]], "relaxed_in": "r²SCAN+U+rVV10 (U = 2.4 eV on Ni and 1.7 eV on Mn)", "starting_structure": "a calculated one from the Alexandria database"}, "values": {"refractive_index_at_long_wavelengths": 2.56, "electronic_permittivity": 6.56, "refractive_index_at_589_nm": 2.75, "refractive_index_at_589_nm_by_polarisation": {"perpendicular to the ab plane": 2.31, "along b": 2.95, "along a": 2.95}, "birefringence_at_long_wavelengths": 0.545, "birefringence_at_589_nm": 0.642, "abbe_number": 9.5, "onset_of_direct_absorption_at_1_per_μm_eV": 3.01, "onset_above_band_gap_eV": 0.16, "onset_of_direct_absorption_at_10_per_μm_eV": 3.09, "direct_absorption_at_589_nm_per_μm": 0, "efficiency_of_an_ideal_solar_cell_0.5_μm_thick_by_direct_absorption_percent": 4.2}, "ground_state": {"method": "r²SCAN+U+rVV10", "program": "dft", "energy_above_hull_meV_per_atom": 110, "magnetic_order": "ferromagnetic"}, "notes_on_the_results": {"notes": ["The shift to HSE06's gap, of 1.20 eV, is probably set by d or f levels. It would then be false for the other transitions, and this spectrum far from the real one.", "Every transition is moved up by 1.20 eV, which makes the least direct gap 3.01 eV, as in HSE06. The band gap in HSE06 is 2.85 eV, and without phonons nothing is absorbed between the two. The calculated cell is nearly 3 copies of a smaller one, whose bands it folds together, so the least direct gap here may be an indirect gap of that smaller cell.", "The transition across r²SCAN+U+rVV10's least direct gap, at a point near k = (0.48, 0.01, −0.04) in this cell's folded zone, is weak: its Kane energy 2|p|²/m is 0.21 eV, as a mean over polarisations. The first transition at that point whose mean Kane energy is 1 eV or more lies 0.71 eV higher. But absorption is strong just above that gap, so the transition across the least direct gap doesn't describe the edge.", "Up to 10 eV, the mean ε₂, smoothed by 0.1 eV, has peaks of 12 at 4.6 eV, 10 at 5.5 eV, 8.5 at 6.4 eV and 6.6 at 7.5 eV.", "Sunlight (AM1.5G) offers 2.7 mA/cm² above the band gap of 2.85 eV, of which a film 500 nm thick on a mirror, with no reflection at its front, absorbs 1.8 by direct transitions. With only the radiative loss of a perfect absorber with that gap, a film's efficiency would be 4.2%.", "If this gap lies between the filled and the empty d levels of Ni, HSE06 may overstate it, since in pyrite it sets such levels over 1 eV farther apart than GW does (Zhang and Jiang, 2021, Front. Chem. 9, 747972). The onsets would then be too high, and the index too low."]}, "run_times": {"this_property": ["HSE06 single point with band energies (18 atoms, 45 k-points, bands at 13 k-points, spin-polarised): 47 s on 16 vCPUs (AMD EPYC).", "r²SCAN+U+rVV10 single point with independent-particle optics (18 atoms, 256 k-points, 165 bands, k·p interpolation between the k-points, spin-polarised): 2.1 min on 16 vCPUs (AMD EPYC).", "r²SCAN+U+rVV10 single point with independent-particle optics (18 atoms, 256 k-points, 1 k-point for the optics, 55 empty bands, spin-polarised): 54 s on 16 vCPUs (AMD EPYC).", "Together these used 61 vCPU-minutes."]}}